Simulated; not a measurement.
{"formula": "Fe2Co5AlB2", "space_group": "P4/mbm", "property": "relaxed structure and formation energy", "method": {"name": "r²SCAN", "program": "dft", "known_error": "On magnetic metals in our tests, it missed measured formation enthalpies by 0.08 eV per atom and volumes by 2% on average. Its competing phases and elements may have used any of our builds. Put on one zero, their energies agreed within 0.13 meV per atom in nine of ten, but about one magnetic run in fifty ended in another state."}, "notes": ["A learned potential took the relaxation's first steps, and DFT finished it. No distortion of lower symmetry was looked for, except any that an order of spins or orbitals brings, so the crystal may be unstable against one.", "The hull is built from a list of measured and predicted phases of these elements, in the same method. Most of those were relaxed by a learned potential and then loosely by DFT, which in a few left the potential's cell as it was.", "In our tests the cohesive energies of 22 transition metals missed by 0.4 eV per atom on average, and a compound carries its elements' errors in proportion.", "The states at the Fermi level are averaged over about 0.1 eV.", "A label such as Co1 counts that element's sites, in the structure's order.", "Our list of phases has no other structure of this formula, so none was compared.", "r²SCAN puts the magnetic metals Cr, Fe and Co too low in energy beside many of their compounds, so one that has been made can seem unstable, most of all where that element is among its competing phases. In our tests, the formation energies of CoSb, Co₂P, Zr₂Co, HfCo₂, FeGe, FeSi and Cr₃Si lay about 0.1 to 0.2 eV per atom above measured ones, but those of Pt's alloys with Cr or Fe (CrPt₃, FePt, FePt₃ and Fe₃Pt) lay about as far below.", "r²SCAN can give a metal moments that are too large, or that the real one lacks, and can choose the wrong order."], "values": {"formation_energy_eV_per_atom": -0.235, "energy_above_hull_meV_per_atom": 83, "cohesive_energy_eV_per_atom": 5.13, "band_gap_eV": 0.0, "states_at_fermi_level_per_eV_per_atom": 0.29, "unenhanced_sommerfeld_coefficient_mJ_per_K2_per_mol_of_atoms": 0.69, "density_g_per_cm3": 7.55, "volume_Å3_per_atom": 10.0, "magnetic_order": "ferromagnetic", "kind_of_order_is_decided_in_this_method": true, "net_moment_μB_per_formula_unit": 10.48, "dimensions_of_bonding": 3, "is_polar": false, "nearest_neighbours_Å": {"Co–B": 1.99, "Fe–B": 2.38, "Co–Al": 2.39}, "neighbours": {"Fe": "3 B (1 at 2.38 and 2 at 2.58 Å), 10 Co (2 at 2.53, 4 at 2.58 and 4 at 2.67 Å) and 2 Fe at 2.80 Å", "Co1": "4 B at 2.04 Å, 6 Co (4 at 2.46 and 2 at 2.80 Å) and 4 Fe at 2.53 Å", "Co2": "2 B at 1.99 Å (90° apart), 2 Al at 2.39 Å, 6 Co at 2.46 to 2.80 Å and 4 Fe (2 at 2.58 and 2 at 2.67 Å)", "Al": "8 Co at 2.39 Å [cube]", "B": "6 Co (4 at 1.99 and 2 at 2.04 Å) and 3 Fe (1 at 2.38 and 2 at 2.58 Å)"}, "shortest_distances_of_other_pairs_Å": {"Al–Al": 2.8, "Fe–Al": 3.11}, "lowest_mixture_of_other_formulas": [{"formula": "CoB", "space_group": "Pnma", "share_of_atoms": 0.4, "formation_energy_eV_per_atom": -0.287, "structure_is_from": "the Materials Project"}, {"formula": "Fe3Co4Al", "space_group": "P4/mmm", "share_of_atoms": 0.4, "formation_energy_eV_per_atom": -0.31, "structure_is_from": "Alexandria"}, {"formula": "Co2FeAl", "space_group": "Fm-3m", "share_of_atoms": 0.2, "formation_energy_eV_per_atom": -0.393, "structure_is_from": "the Materials Project"}], "energy_above_that_mixture_meV_per_atom": 83}, "structure": {"cell": {"a": 8.448, "c": 2.802}, "sites": [["Fe", "4g", 0.1767, 0.6767, 0], ["Co", "2c", 0, 0.5, 0.5], ["Co", "8j", 0.0706, 0.2176, 0.5], ["Al", "2a", 0, 0, 0], ["B", "4g", 0.3759, 0.8759, 0]], "relaxed_in": "r²SCAN", "before_relaxation": {"source": "a calculated one from the Alexandria database", "space_group": "P4/mbm", "cell": {"a": 8.543, "c": 2.778}, "sites": [["Fe", "4g", 0.177, 0.677, 0], ["Co", "2c", 0, 0.5, 0.5], ["Co", "8j", 0.0691, 0.2179, 0.5], ["Al", "2a", 0, 0, 0], ["B", "4g", 0.3754, 0.8754, 0]]}}, "notes_on_the_results": {"notes": ["The formation energy is relative to ferromagnetic bcc Fe, ferromagnetic fcc Co (lower in r²SCAN than its usual form), fcc Al and α-rhombohedral B.", "Its electrons could fill whole bands, but these overlap the next by at least 1.19 eV."]}, "run_times": {"relaxation_and_ground_state": ["The learned potential PET-OMat, first guess at the structure, which DFT may not use (20 atoms): 6 s on 4 vCPUs (AMD EPYC).", "r²SCAN single point, 2 runs (20 atoms): 19 s (224 k-points, light settings) and 39 s (72 k-points, spin-polarised) on 4 vCPUs (Intel Xeon).", "r²SCAN single point, 24 runs (spin-polarised): from 14 s (20 atoms, 256 k-points, light settings) to 1.9 min (20 atoms, 450 k-points) on 16 vCPUs, summing to 21 min.", "r²SCAN relaxation, 4 runs (spin-polarised): from 27 s (20 atoms, 224 k-points, 7 steps) to 3.9 min (40 atoms, 175 k-points, 7 steps) on 16 vCPUs (Intel Xeon), summing to 5.5 min.", "r²SCAN single point with band energies (20 atoms, 450 k-points, bands at 122 k-points, spin-polarised): 71 s on 16 vCPUs (Intel Xeon).", "Together these used 7.4 vCPU-hours."]}}